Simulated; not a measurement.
{"formula": "Mg2NiZn2", "space_group": "Ibam", "property": "Bader charges", "method": {"name": "r²SCAN, with Bader's analysis of the density", "program": "our DFT code", "known_error": "In our tests on over 100 crystals, our DFT code's and VASP's mean charges of an element differed by 0.01 e in the median, and by about 0.3 e at most, in perchlorates, where our DFT code's match a calculation with all the electrons."}, "notes": ["A Bader charge is not an oxidation state: in a salt it's usually smaller, and in an alloy it also counts how the atoms share the space.", "Our own script averages the atoms' charges, and gives any maximum of the density on a bond between two like atoms of a non-metal or metalloid to those atoms.", "Electrons between the atoms, as in an electride, count as an atom's unless the density has a maximum there."], "structure": {"cell": {"a": 5.495, "b": 11.821, "c": 4.967}, "sites": [["Mg", "8j", 0.1803, 0.1744, 0], ["Ni", "4a", 0, 0, 0.25], ["Zn", "8j", 0.1618, 0.4198, 0]], "relaxed_in": "r²SCAN", "starting_structure": "a calculated one from the Open Quantum Materials Database"}, "values": {"mean_charges_e": {"Mg": 1.47, "Ni": -1.15, "Zn": -0.89}, "mean_basin_volumes_Å3": {"Mg": 7.3, "Ni": 18.4, "Zn": 23.9}}, "ground_state": {"method": "r²SCAN", "program": "our DFT code", "energy_above_hull_meV_per_atom": 115, "magnetic_order": "none"}, "run_times": {"this_property": ["Our DFT code, r²SCAN single point with Bader charges (10 atoms, 600 k-points): 67 s on 4 vCPUs (Intel Xeon)."]}}